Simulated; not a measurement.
{"formula": "In2TiO5", "space_group": "Cmcm", "property": "effective masses", "method": {"name": "r²SCAN without spin–orbit coupling or phonons, as the bare bands' conductivity masses, averaged over each edge's carriers at 300 K", "program": "The DFT code and BoltzTraP2 26.3.1", "known_error": "In our tests against HSE06 with spin–orbit coupling, r²SCAN's mean masses were 8% off for the electrons of 12 semiconductors and 13% off for the holes of nine, which were mostly too light."}, "notes": ["A carrier's mass is the harmonic mean over directions.", "The distance to the next band is the least at one k-point, among the states within 0.1 eV of the edge.", "Coordinates of k are in the reciprocal axes of the conventional cell.", "The remaining notes are on the crystal's structure and ground state.", "In a wide-gap oxide of Ti, V, Nb, Ta, Mo or W, the gap in r²SCAN is typically 0 to 15% below the measured edge of absorption, by our tests."], "caution": "The crystal's structure or ground state is in some doubt; see the notes after the results.", "values": {"electron_mass_mₑ": 1.0, "electron_masses_by_direction_mₑ": {"along c": 0.89, "along b": 1.1, "along a": 1.2}, "electron_density_of_states_mass_mₑ": 1.4, "effective_density_of_conduction_states_at_300_K_per_cm3": 4.1e+19, "conduction_bottom_at": "near k = (0, 0.11, 0)", "distance_to_the_next_conduction_band_eV": 0.0, "hole_mass_mₑ": 1.8, "hole_masses_by_direction_mₑ": {"along a": 1.2, "along c": 1.3, "along b": 9.8}, "hole_density_of_states_mass_mₑ": 4.4, "effective_density_of_valence_states_at_300_K_per_cm3": 2.3e+20, "valence_top_at": "near k = (0.52, 0, 0)", "distance_to_the_next_valence_band_eV": 0.01}, "structure": {"cell": {"a": 3.903, "b": 10.607, "c": 10.314}, "sites": [["In", "8f", 0, 0.1411, 0.0684], ["Ti", "4c", 0, 0.829, 0.25], ["O", "4c", 0, 0.2719, 0.25], ["O", "8f", 0, 0.05, 0.6221], ["O", "8f", 0, 0.2974, 0.5892]], "relaxed_in": "r²SCAN", "starting_structure": "a calculated one from the Open Quantum Materials Database"}, "ground_state": {"method": "r²SCAN", "program": "dft", "energy_above_hull_meV_per_atom": 66, "magnetic_order": "none"}, "notes_on_the_results": {"notes": ["The remaining notes are on the crystal's structure and ground state.", "Another structure of this formula, one from the Materials Project in space group Pnma, lies 65 meV per atom below the crystal."]}, "run_times": {"this_property": ["r²SCAN single point with band energies, 5 runs (16 atoms, 48 k-points): from 8 s (bands at 66 k-points) to 17 s (bands at 253 k-points) on 16 vCPUs (AMD EPYC), summing to 66 s.", "r²SCAN single point with band energies, 2 runs (16 atoms, 48 k-points): 9 s (bands at 2 k-points) and 14 s (bands at 57 k-points) on 4 vCPUs (AMD EPYC).", "BoltzTraP2, band interpolation and Boltzmann transport (16 atoms, 8 bands, 614 irreducible k-points): 29 s on 4 vCPUs (AMD EPYC).", "Together these used 21 vCPU-minutes."]}}